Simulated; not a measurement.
{"material": "Si₀.₅₆₂₅Ge₀.₄₃₇₅/Si₀.₉₃₇₅Sn₀.₀₆₂₅ on Si(001)", "family": "junctions of silicon, germanium and tin", "design": {"substrate": "Si", "face": "001", "first": "Si0.5625Ge0.4375", "second": "Si0.9375Sn0.0625"}, "junction": "Si₀.₅₆₂₅Ge₀.₄₃₇₅/Si₀.₉₃₇₅Sn₀.₀₆₂₅ on Si(001)", "substrate": "Si", "face": "001", "method": "VASP. Each layer is strained to the substrate's lattice and relaxed in r²SCAN+rVV10. Its band edges are HSE06's, plus the shift that spin–orbit coupling gives the valence edge in r²SCAN. A superlattice of the two, relaxed in r²SCAN, lines them up. An alloy's conduction edge is the centre of its lowest unfolded valley. Its valence edge comes from the centre of its cell's three top levels, split again by the standard three-band formula, with its parents' calculated splitting under this strain and the cell's own strength of spin–orbit coupling.", "check_against_measurements": {"summary": "Against 19 measured junctions on (001), the barrier for holes missed by 0.10 eV on average, which passed narrowly. Most were measured by only one laboratory each, 17 have pure silicon as one side, and only three differ in tin, by up to 10%. The four barriers for electrons all join silicon to alloys with at most 35% germanium, so those in germanium-rich or tin alloys are unchecked, as are junctions of germanium with its tin alloys, the (110) face and the gaps.", "properties": {"barrier for holes": {"bar": "met", "least_change_taken_as_resolved": "0.2 eV"}, "barrier for electrons": {"bar": "missed, with only four measured junctions against the six needed, though those were 0.05 eV off on average", "least_change_taken_as_resolved": "0.2 eV"}}}, "limits": "The atoms are at rest and the interfaces abrupt. Each layer is taken as coherent and uniform, whether or not it could be grown so. This method's gaps are mostly too small, by up to about 0.3 eV in cubic III–V compounds, 0.5 in cubic II–VI ones and 0.9 in ZnO, so it can close a narrow gap that is really open. Against the centre of the top levels in cells of 256 atoms, in r²SCAN without spin–orbit coupling, an alloy's valence edge was mostly within 0.04 eV, but up to 0.12 too low in alloys of very unlike anions, whose highest, partly localised level lay up to 0.18 above it. The small cell also mixes the valleys, so the conduction edge can lie 0.3 eV above the cell's lowest level, and is then uncertain by about 0.1.", "definition": "A barrier is the step in energy that a carrier meets in passing from the first layer into the second, as the mean of the superlattice's two interfaces. For electrons it is the second layer's conduction edge less the first's, and for holes the first layer's valence edge less the second's.", "barriers_eV": {"HSE06": {"electrons": -0.171, "holes": 0.189}, "HSE06 with spin–orbit coupling": {"electrons": -0.171, "holes": 0.201}}, "alignment_as_calculated": "of type II, with electrons in the second layer and holes in the first, whose edges lie 0.64 eV apart, though its smaller barrier is near enough to zero for the method's error to change the type", "first_layer": {"material": "Si0.5625Ge0.4375", "cell": "one special quasirandom structure of 32 atoms", "unstrained_a_by_Vegards_law_A": 5.527, "mean_strain_in_plane_percent": -1.72, "strain_along_growth_axis_percent": 0.99, "mean_tensile_stress_in_plane_GPa": -2.8, "mean_bond_lengths_A": {"Ge–Ge": 2.419, "Si–Ge": 2.378, "Si–Si": 2.341}, "band_gap_eV": {"HSE06": 0.871, "HSE06 with spin–orbit coupling": 0.816}, "HSE06_valleys_above_conduction_edge_eV": {"Δ": [0.0, 0.0, 0.23], "X": [0.14, 0.14, 0.33], "L": [0.69, 0.68, 0.69, 0.67], "Γ": [1.98]}, "splitting_of_top_two_valence_bands_from_its_parents_under_this_strain_eV": 0.082, "small_cells_own_highest_level_above_the_valence_edge_eV": 0.005, "structure_before_relaxing": {"cell_A": [[7.682, 0.0, 0.0], [0.0, 7.682, 0.0], [0.0, 0.0, 11.236]], "symbols": ["Si", "Si", "Ge", "Si", "Si", "Si", "Ge", "Si", "Ge", "Si", "Si", "Si", "Ge", "Ge", "Si", "Ge", "Si", "Si", "Si", "Si", "Si", "Ge", "Si", "Ge", "Ge", "Ge", "Si", "Ge", "Ge", "Ge", "Si", "Ge"], "positions_A": [[0.0, 0.0, 0.702], [1.92, 0.0, 2.107], [1.92, 1.92, 3.511], [0.0, 1.92, 4.916], [0.0, 0.0, 6.32], [1.92, 0.0, 7.724], [1.92, 1.92, 9.129], [0.0, 1.92, 10.533], [0.0, 3.841, 0.702], [1.92, 3.841, 2.107], [1.92, 5.762, 3.511], [0.0, 5.762, 4.916], [0.0, 3.841, 6.32], [1.92, 3.841, 7.724], [1.92, 5.762, 9.129], [0.0, 5.762, 10.533], [3.841, 0.0, 0.702], [5.762, 0.0, 2.107], [5.762, 1.92, 3.511], [3.841, 1.92, 4.916], [3.841, 0.0, 6.32], [5.762, 0.0, 7.724], [5.762, 1.92, 9.129], [3.841, 1.92, 10.533], [3.841, 3.841, 0.702], [5.762, 3.841, 2.107], [5.762, 5.762, 3.511], [3.841, 5.762, 4.916], [3.841, 3.841, 6.32], [5.762, 3.841, 7.724], [5.762, 5.762, 9.129], [3.841, 5.762, 10.533]]}, "structure_after_relaxing": {"cell_A": [[7.682, 0.0, 0.0], [0.0, 7.682, 0.0], [0.0, 0.0, 11.164]], "symbols": ["Si", "Si", "Ge", "Si", "Si", "Si", "Ge", "Si", "Ge", "Si", "Si", "Si", "Ge", "Ge", "Si", "Ge", "Si", "Si", "Si", "Si", "Si", "Ge", "Si", "Ge", "Ge", "Ge", "Si", "Ge", "Ge", "Ge", "Si", "Ge"], "positions_A": [[-0.007, 0.02, 0.723], [1.913, -0.016, 2.072], [1.921, 1.907, 3.488], [-0.015, 1.884, 4.88], [0.021, -0.007, 6.254], [1.914, -0.018, 7.632], [1.891, 1.875, 9.071], [-0.018, 1.884, 10.483], [0.02, 3.821, 0.695], [1.911, 3.859, 2.122], [1.892, 5.777, 3.461], [0.003, 5.798, 4.853], [-0.008, 3.847, 6.226], [1.913, 3.858, 7.686], [1.92, 5.804, 9.044], [0.003, 5.801, 10.453], [3.847, -0.008, 0.749], [5.768, 0.002, 2.098], [5.763, 1.876, 3.516], [3.857, 1.884, 4.88], [3.821, 0.02, 6.28], [5.769, 0.003, 7.658], [5.789, 1.903, 9.097], [3.859, 1.884, 10.485], [3.82, 3.85, 0.724], [5.769, 3.838, 2.155], [5.789, 5.804, 3.49], [3.838, 5.799, 4.852], [3.85, 3.819, 6.254], [5.771, 3.837, 7.715], [5.762, 5.778, 9.069], [3.838, 5.801, 10.454]]}}, "second_layer": {"material": "Si0.9375Sn0.0625", "cell": "one special quasirandom structure of 32 atoms", "unstrained_a_by_Vegards_law_A": 5.5, "mean_strain_in_plane_percent": -1.24, "strain_along_growth_axis_percent": 0.89, "mean_tensile_stress_in_plane_GPa": -2.2, "mean_bond_lengths_A": {"Si–Si": 2.35, "Si–Sn": 2.513}, "band_gap_eV": {"HSE06": 0.889, "HSE06 with spin–orbit coupling": 0.846}, "HSE06_valleys_above_conduction_edge_eV": {"Δ": [0.0, 0.0, 0.15], "X": [0.14, 0.12, 0.23], "L": [1.04, 1.06, 1.06, 1.04], "Γ": [2.07]}, "splitting_of_top_two_valence_bands_from_its_parents_under_this_strain_eV": 0.062, "small_cells_own_highest_level_above_the_valence_edge_eV": 0.03, "structure_before_relaxing": {"cell_A": [[7.682, 0.0, 0.0], [0.0, 7.682, 0.0], [0.0, 0.0, 11.129]], "symbols": ["Si", "Si", "Si", "Si", "Si", "Si", "Si", "Si", "Si", "Si", "Si", "Si", "Si", "Si", "Si", "Si", "Si", "Si", "Si", "Si", "Si", "Sn", "Si", "Si", "Si", "Si", "Si", "Si", "Si", "Si", "Si", "Sn"], "positions_A": [[0.0, 0.0, 0.696], [1.92, 0.0, 2.087], [1.92, 1.92, 3.478], [0.0, 1.92, 4.869], [0.0, 0.0, 6.26], [1.92, 0.0, 7.651], [1.92, 1.92, 9.043], [0.0, 1.92, 10.434], [0.0, 3.841, 0.696], [1.92, 3.841, 2.087], [1.92, 5.762, 3.478], [0.0, 5.762, 4.869], [0.0, 3.841, 6.26], [1.92, 3.841, 7.651], [1.92, 5.762, 9.043], [0.0, 5.762, 10.434], [3.841, 0.0, 0.696], [5.762, 0.0, 2.087], [5.762, 1.92, 3.478], [3.841, 1.92, 4.869], [3.841, 0.0, 6.26], [5.762, 0.0, 7.651], [5.762, 1.92, 9.043], [3.841, 1.92, 10.434], [3.841, 3.841, 0.696], [5.762, 3.841, 2.087], [5.762, 5.762, 3.478], [3.841, 5.762, 4.869], [3.841, 3.841, 6.26], [5.762, 3.841, 7.651], [5.762, 5.762, 9.043], [3.841, 5.762, 10.434]]}, "structure_after_relaxing": {"cell_A": [[7.682, 0.0, 0.0], [0.0, 7.682, 0.0], [0.0, 0.0, 11.097]], "symbols": ["Si", "Si", "Si", "Si", "Si", "Si", "Si", "Si", "Si", "Si", "Si", "Si", "Si", "Si", "Si", "Si", "Si", "Si", "Si", "Si", "Si", "Sn", "Si", "Si", "Si", "Si", "Si", "Si", "Si", "Si", "Si", "Sn"], "positions_A": [[0.002, 0.002, 0.692], [1.902, 0.019, 2.108], [1.901, 1.94, 3.468], [0.016, 1.938, 4.826], [0.109, 0.015, 6.114], [1.897, 0.024, 7.591], [1.916, 1.925, 9.017], [0.019, 1.939, 10.433], [0.024, 3.839, 0.718], [1.903, 3.825, 2.11], [1.92, 5.743, 3.444], [0.017, 5.739, 4.826], [0.002, 3.817, 6.218], [1.902, 3.822, 7.6], [1.808, 5.765, 8.906], [0.031, 5.742, 10.426], [3.842, 0.115, 0.794], [5.782, 0.019, 2.108], [5.78, 1.921, 3.492], [3.822, 1.939, 4.828], [3.726, -0.001, 6.142], [5.775, 0.021, 7.607], [5.758, 2.033, 9.127], [3.817, 1.944, 10.442], [3.826, 3.732, 0.822], [5.784, 3.824, 2.11], [5.761, 5.762, 3.468], [3.822, 5.741, 4.828], [3.839, 3.839, 6.244], [5.781, 3.81, 7.608], [5.885, 5.638, 9.017], [3.82, 5.748, 10.427]]}}, "superlattice_before_relaxing": {"cell_A": [[7.682, 0.0, 0.0], [0.0, 7.682, 0.0], [0.0, 0.0, 33.392]], "symbols": ["Si", "Si", "Ge", "Si", "Si", "Si", "Ge", "Si", "Ge", "Si", "Si", "Si", "Ge", "Ge", "Si", "Ge", "Si", "Si", "Si", "Si", "Si", "Ge", "Si", "Ge", "Ge", "Ge", "Si", "Ge", "Ge", "Ge", "Si", "Ge", "Si", "Si", "Ge", "Si", "Ge", "Si", "Si", "Si", "Si", "Si", "Si", "Si", "Ge", "Ge", "Si", "Ge", "Si", "Si", "Si", "Si", "Si", "Si", "Si", "Si", "Si", "Si", "Si", "Si", "Si", "Si", "Si", "Si", "Si", "Si", "Si", "Si", "Si", "Sn", "Si", "Si", "Si", "Si", "Si", "Si", "Si", "Si", "Si", "Sn", "Si", "Si", "Si", "Si", "Si", "Si", "Si", "Si", "Si", "Si", "Si", "Si", "Si", "Si", "Si", "Si"], "positions_A": [[7.675, 0.02, 0.723], [1.913, 7.666, 2.072], [1.921, 1.907, 3.488], [7.667, 1.884, 4.88], [0.021, 7.675, 6.254], [1.914, 7.664, 7.632], [1.891, 1.875, 9.071], [7.664, 1.884, 10.483], [0.02, 3.821, 0.695], [1.911, 3.859, 2.122], [1.892, 5.777, 3.461], [0.003, 5.798, 4.853], [7.674, 3.847, 6.226], [1.913, 3.858, 7.686], [1.92, 5.804, 9.044], [0.003, 5.801, 10.453], [3.847, 7.674, 0.749], [5.768, 0.002, 2.098], [5.763, 1.876, 3.516], [3.857, 1.884, 4.88], [3.821, 0.02, 6.28], [5.769, 0.003, 7.658], [5.789, 1.903, 9.097], [3.859, 1.884, 10.485], [3.82, 3.85, 0.724], [5.769, 3.838, 2.155], [5.789, 5.804, 3.49], [3.838, 5.799, 4.852], [3.85, 3.819, 6.254], [5.771, 3.837, 7.715], [5.762, 5.778, 9.069], [3.838, 5.801, 10.454], [7.675, 0.02, 11.886], [1.913, 7.666, 13.236], [1.921, 1.907, 14.652], [7.667, 1.884, 16.043], [0.02, 3.821, 11.859], [1.911, 3.859, 13.285], [1.892, 5.777, 14.625], [0.003, 5.798, 16.017], [3.847, 7.674, 11.912], [5.768, 0.002, 13.262], [5.763, 1.876, 14.68], [3.857, 1.884, 16.044], [3.82, 3.85, 11.888], [5.769, 3.838, 13.318], [5.789, 5.804, 14.653], [3.838, 5.799, 16.016], [0.002, 0.002, 17.437], [1.902, 0.019, 18.853], [1.901, 1.94, 20.213], [0.016, 1.938, 21.571], [0.109, 0.015, 22.859], [1.897, 0.024, 24.337], [1.916, 1.925, 25.762], [0.019, 1.939, 27.178], [0.024, 3.839, 17.463], [1.903, 3.825, 18.856], [1.92, 5.743, 20.189], [0.017, 5.739, 21.572], [0.002, 3.817, 22.964], [1.902, 3.822, 24.346], [1.808, 5.765, 25.652], [0.031, 5.742, 27.171], [3.842, 0.115, 17.54], [5.782, 0.019, 18.853], [5.78, 1.921, 20.238], [3.822, 1.939, 21.573], [3.726, 7.681, 22.887], [5.775, 0.021, 24.352], [5.758, 2.033, 25.873], [3.817, 1.944, 27.187], [3.826, 3.732, 17.568], [5.784, 3.824, 18.855], [5.761, 5.762, 20.213], [3.822, 5.741, 21.574], [3.839, 3.839, 22.99], [5.781, 3.81, 24.353], [5.885, 5.638, 25.762], [3.82, 5.748, 27.172], [0.002, 0.002, 28.535], [1.902, 0.019, 29.951], [1.901, 1.94, 31.311], [0.016, 1.938, 32.669], [0.024, 3.839, 28.561], [1.903, 3.825, 29.953], [1.92, 5.743, 31.287], [0.017, 5.739, 32.669], [3.842, 0.115, 28.637], [5.782, 0.019, 29.951], [5.78, 1.921, 31.335], [3.822, 1.939, 32.671], [3.826, 3.732, 28.665], [5.784, 3.824, 29.953], [5.761, 5.762, 31.311], [3.822, 5.741, 32.671]]}, "superlattice_after_relaxing": {"cell_A": [[7.682, 0.0, 0.0], [0.0, 7.682, 0.0], [0.0, 0.0, 33.392]], "symbols": ["Si", "Si", "Ge", "Si", "Si", "Si", "Ge", "Si", "Ge", "Si", "Si", "Si", "Ge", "Ge", "Si", "Ge", "Si", "Si", "Si", "Si", "Si", "Ge", "Si", "Ge", "Ge", "Ge", "Si", "Ge", "Ge", "Ge", "Si", "Ge", "Si", "Si", "Ge", "Si", "Ge", "Si", "Si", "Si", "Si", "Si", "Si", "Si", "Ge", "Ge", "Si", "Ge", "Si", "Si", "Si", "Si", "Si", "Si", "Si", "Si", "Si", "Si", "Si", "Si", "Si", "Si", "Si", "Si", "Si", "Si", "Si", "Si", "Si", "Sn", "Si", "Si", "Si", "Si", "Si", "Si", "Si", "Si", "Si", "Sn", "Si", "Si", "Si", "Si", "Si", "Si", "Si", "Si", "Si", "Si", "Si", "Si", "Si", "Si", "Si", "Si"], "positions_A": [[7.674, -0.012, 0.7], [1.924, 7.655, 2.04], [1.923, 1.905, 3.457], [7.669, 1.883, 4.86], [0.021, 7.675, 6.244], [1.912, 7.665, 7.633], [1.887, 1.872, 9.084], [7.664, 1.882, 10.507], [0.019, 3.854, 0.681], [1.924, 3.868, 2.094], [1.905, 5.778, 3.448], [0.004, 5.799, 4.833], [7.674, 3.847, 6.217], [1.911, 3.858, 7.69], [1.919, 5.807, 9.054], [0.004, 5.806, 10.475], [3.852, 7.677, 0.684], [5.761, -0.001, 2.071], [5.762, 1.872, 3.495], [3.857, 1.882, 4.865], [3.821, 0.025, 6.28], [5.771, 0.006, 7.661], [5.79, 1.901, 9.114], [3.857, 1.881, 10.508], [3.825, 3.846, 0.666], [5.761, 3.839, 2.134], [5.779, 5.806, 3.473], [3.839, 5.801, 4.854], [3.851, 3.815, 6.254], [5.773, 3.836, 7.723], [5.762, 5.781, 9.083], [3.836, 5.806, 10.475], [7.676, 0.022, 11.922], [1.91, 7.669, 13.285], [1.919, 1.913, 14.709], [7.655, 1.906, 16.103], [0.022, 3.821, 11.883], [1.908, 3.858, 13.323], [1.886, 5.773, 14.672], [-0.001, 5.776, 16.08], [3.845, 7.675, 11.95], [5.769, 0.003, 13.305], [5.762, 1.883, 14.719], [3.867, 1.906, 16.101], [3.815, 3.852, 11.915], [5.77, 3.84, 13.345], [5.793, 5.799, 14.695], [3.839, 5.776, 16.059], [-0.001, -0.005, 17.477], [1.921, -0.002, 18.843], [1.929, 1.956, 20.154], [0.02, 1.945, 21.507], [0.111, 0.028, 22.828], [1.892, 0.029, 24.324], [1.916, 1.927, 25.756], [0.024, 1.947, 27.178], [-0.018, 3.846, 17.436], [1.922, 3.842, 18.766], [1.921, 5.724, 20.17], [0.022, 5.733, 21.563], [0.003, 3.805, 22.941], [1.898, 3.818, 24.334], [1.806, 5.763, 25.64], [0.036, 5.735, 27.17], [3.839, 0.012, 17.485], [5.758, -0.009, 18.847], [5.751, 1.923, 20.196], [3.818, 1.945, 21.56], [3.721, 7.683, 22.875], [5.778, 0.025, 24.342], [5.759, 2.039, 25.873], [3.813, 1.954, 27.189], [3.857, 3.829, 17.443], [5.758, 3.849, 18.833], [5.758, 5.757, 20.223], [3.815, 5.734, 21.57], [3.838, 3.836, 22.986], [5.785, 3.806, 24.342], [5.888, 5.633, 25.757], [3.816, 5.74, 27.173], [0.004, 0.003, 28.52], [1.9, 0.023, 29.935], [1.892, 1.894, 31.36], [-0.0, 1.888, 32.731], [0.039, 3.838, 28.581], [1.898, 3.82, 30.023], [1.92, 5.788, 31.317], [-0.007, 5.795, 32.673], [3.844, 0.12, 28.627], [5.788, 0.026, 29.935], [5.794, 1.912, 31.343], [3.845, 1.887, 32.681], [3.811, 3.73, 28.693], [5.789, 3.819, 29.958], [5.765, 5.772, 31.29], [3.851, 5.795, 32.667]]}, "run_times": ["r²SCAN+rVV10 relaxation of a strained layer in VASP, 2 runs (32 atoms): 798 to 824 s each on 16 vCPUs (AMD EPYC, Intel Xeon).", "r²SCAN and HSE06 levels of a strained layer in VASP, 2 runs (32 atoms): 352 to 1,231 s each on 16 vCPUs (AMD EPYC, Intel Xeon).", "r²SCAN levels of a strained layer, without and with spin–orbit coupling, in VASP, 2 runs (32 atoms): 290 to 1,069 s each on 16 vCPUs (AMD EPYC, Intel Xeon).", "r²SCAN relaxation of the superlattice in VASP (96 atoms): 730 s on 60 vCPUs (AMD EPYC)."]}